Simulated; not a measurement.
{"title": "On α-AlF₃(01-12) with one added AlF₃ unit, AlCl(CH₃)₂ hands one CH₃ to one Al atom that has 2 already, and leaves with one of the surface's halogen atoms", "sort": "barrier of a ligand exchange", "process": "A model of a step in thermal atomic layer etching. Materials and reagents are varied systematically, so this pair needn't be a known or workable etch.", "equation": "F* + AlCl(CH₃)₂ → CH₃* + AlFCl(CH₃)", "notation": "A star marks what is bound to the surface. Each gas is the one written molecule, though some would condense or form dimers, as those of Al and Ga do strongly.", "surface": "α-AlF₃(01-12) with one added AlF₃ unit. The reacting atom is the added Al. Before any exchange it has 5 F as neighbours, of which 1 F is terminal. Only paths that hand the ligand to that atom were searched. It already carries 2 CH₃ in place of as many of the surface's F, in the lowest form that a search with the potential and DFT's relaxations found.", "series": [{"series": "On fluorides and fluorinated surfaces, AlCl(CH₃)₂ hands one CH₃ to a metal atom that has 2 already, and leaves with one of the surface's halogen atoms", "what_changes": "the surface", "here": "α-AlF₃(01-12) with one added AlF₃ unit"}, {"series": "On surfaces of AlF₃, AlCl(CH₃)₂ hands one CH₃ to a metal atom that has 2 already, and leaves with one of the surface's halogen atoms", "what_changes": "the face or the site", "here": "α-AlF₃(01-12) with one added AlF₃ unit"}, {"series": "On α-AlF₃(01-12) with one added AlF₃ unit, AlCl(CH₃)₂ hands one CH₃ after another to one Al atom", "what_changes": "the number that the atom has already", "here": 2}], "method": {"slab": "The slab was cut from the crystal, at r²SCAN+rVV10's lattice, as a stoichiometric and nonpolar one whose ending the learned potential PET-MAD chose. Both its sides were relaxed in r²SCAN+rVV10 before its lowest atoms were held. One formula unit was then put on top, in the lowest place that the potential found, as a model of a rough surface. For this record DFT relaxed all but the 56 held atoms of the slab's 202 (Al₄₉C₂H₆F₁₄₅), in a periodic cell of 13.87 by 13.87 Å at 88° (1.92 nm²) that is 27.5 Å high.", "dft": "Plane-wave PAW DFT, with a cutoff of 570 eV (around which the plane waves fade out), the Γ point alone, Gaussian smearing of 0.02 eV and a dipole correction. Each gas is one molecule in a box, at the same cutoff. Structures were converged on r²SCAN+rVV10's own forces, to 0.03 eV/Å unless a doubt says otherwise, by our optimiser, in which a learned potential only chooses the next point. Each energy is then a single point with a search for lower electronic states, magnetic ones included. The values in HSE06-D3(BJ), rev-vdW-DF2, RPBE and ωB97M-V are such single points on r²SCAN+rVV10's structures, and not those methods' own minima or saddles. RPBE has no dispersion term, so can put a state that dispersion binds, as it does a large adsorbed molecule, far too high.", "search": "Paths were searched with the potential PET-MAD (PET-MAD-S 1.6, learned from r²SCAN without spin), with D3(BJ) added. From 32 choices of reacting atoms it relaxed 248 poses with the bonds half made, tried to climb from 46 of them to saddles, and drove the bonds from 20 other starts, and found 26 paths, repeats included. The choices were of these sorts: Al goes to a terminal F that isn't bonded to that Al atom; Al goes to a bridging F that isn't bonded to that Al atom; Al goes to a bridging F of the same Al atom. One of the lowest paths was then tried in DFT. Each saddle has a negative curvature in DFT, and was followed down on both sides. A lower path, or another reaction altogether, may exist. Any barrier between the gas and the path's start wasn't searched for in DFT. Where a path's products lie above its saddle, it was ranked mostly by their energy in the potential.", "zero_point_terms": "They are harmonic, from the vibrations of 14 atoms at and around the reacting bonds, with all the others held. None is given for a value whose free molecule isn't wholly among those atoms.", "warnings": "The optimiser's points go through the program's interface for dynamics, which can warn of a trajectory's energy whenever the search jumps to an unrelated structure. A real change of electronic state at a given structure shows against its single point, and is then listed as a doubt."}, "known_errors": ["This sort missed our check against the temperatures at which chlorosilanes begin to exchange Cl for F on fluoride powders, which tests only an order. Over 14 cases, the path's highest point over the free reagent in r²SCAN+rVV10 put 16 of 22 like pairs (73%) in the measured order, where the mark was 75% and chance gives 50%. No other reagent or sort of surface was tested. Si(CH₃)₄, which doesn't react, lay above SiCl₄ on 5 of the 5 fluorides that have both values, where the mark was 5 of 6. No single step's measured barrier was found.", "A search with twice the effort and another seed led DFT to a highest saddle or a product over 0.1 eV lower in 8 of 28 repeated cases (by up to 1.19 eV), and to another sort of outcome in 3. On bare oxides alone, it found a lower one in 4 of 7. A finer k-mesh changed 14 cases' energies by 0.003 eV on average (0.4% of their mean size), and by at most 0.01.", "Molecules and crystals passed our check of the changes between like cases, against measured or tabulated enthalpies, which include the vibrations that these energies lack. r²SCAN+rVV10's mean errors, with their shares of the enthalpies' mean size, were 0.17 eV (5%) for 19 sublimations of halides, 0.10 eV (9%) for 13 gaseous dimers and adducts, 0.31 eV (33%) for 9 gas reactions that each exchange two to four F for Cl (half of it from InF₃ alone) and 0.33 eV (35%) for 4 reactions that form gaseous acetylacetonates. In the first two groups its values mostly lie above the enthalpies. On r²SCAN+rVV10's structures the four shares were 4, 8, 50 and 52% in HSE06-D3(BJ); 11, 10, 39 and 46% in rev-vdW-DF2; 43, 42, 41 and 53% in RPBE; 4, 5, 35 and 24% in ωB97M-V.", "Energies are electronic ones, extrapolated to no smearing, with no zero-point, thermal or entropy terms and no spin–orbit coupling. They hold for this slab and coverage, and the slab's size wasn't varied for this case.", "No deeper bound state was searched for in this case."], "doubts": ["Some of these results are doubtful; see the notes after them."], "reacting_bonds": {"site_and_mechanism": "Al goes to a terminal F that isn't bonded to that Al atom", "bonds_to_form": ["C209–Al192", "Al203–F183"], "bonds_to_break": ["Al203–C209"]}, "outcome": "One saddle was found on the path. The step's largest rise is from the adsorbed complex to the products apart.", "values": [{"quantity": "barrier", "definition": "The energy of the saddle less that of the adsorbed complex. The path itself starts 0.09 eV above the latter, and no barrier between those two was calculated.", "eV": {"r²SCAN+rVV10": 1.71, "HSE06-D3(BJ)": 1.77, "rev-vdW-DF2": 1.8, "RPBE": 1.95, "ωB97M-V": 1.84}, "agreement": "The slab's 4 methods with dispersion span 0.13 eV, or 8% of r²SCAN+rVV10's value.", "zero_point_term_to_add_eV": {"r²SCAN+rVV10": -0.01}}, {"quantity": "saddle's energy from the gas", "definition": "The energy of the saddle less that of the reactants apart. It's negative where the saddle lies below the gas's level.", "eV": {"r²SCAN+rVV10": -0.58, "HSE06-D3(BJ)": -0.44, "rev-vdW-DF2": -0.16, "RPBE": 1.03, "ωB97M-V": -0.4}, "agreement": "The slab's 4 methods with dispersion agree on the sign, and span 0.42 eV, or 72% of r²SCAN+rVV10's value. RPBE, without dispersion, has the opposite sign to r²SCAN+rVV10."}, {"quantity": "reverse barrier, with further reactions", "definition": "The energy of the saddle less that of the path's end. It isn't that of the equation as written, since other bonds have changed too (in the path's end, Al192–C195 parted).", "eV": {"r²SCAN+rVV10": 1.2, "HSE06-D3(BJ)": 1.25, "rev-vdW-DF2": 1.28, "RPBE": 1.45, "ωB97M-V": 1.29}, "agreement": "The slab's 4 methods with dispersion span 0.09 eV, or 8% of r²SCAN+rVV10's value.", "zero_point_term_to_add_eV": {"r²SCAN+rVV10": 0.0}}, {"quantity": "largest rise, with further reactions", "definition": "Each method's own largest rise from one state to a later one, between the reactants and the products, among the states that it calculated. In r²SCAN+rVV10 it's from the adsorbed complex to the products apart. It isn't that of the equation as written, since other bonds have changed too (in the surface after the step, Al192–C195 parted).", "eV": {"r²SCAN+rVV10": 2.46, "HSE06-D3(BJ)": 2.36, "rev-vdW-DF2": 2.06, "RPBE": 1.95, "ωB97M-V": 2.37}, "agreement": "The slab's 4 methods with dispersion span 0.40 eV, or 16% of r²SCAN+rVV10's value."}, {"quantity": "adsorption energy", "definition": "The energy of the adsorbed complex less that of the reactants apart. It's negative where the gas binds. That state is a chemically bound adduct, with Al203–F194 formed. Only places near the reacting sites were searched.", "eV": {"r²SCAN+rVV10": -2.29, "HSE06-D3(BJ)": -2.21, "rev-vdW-DF2": -1.96, "RPBE": -0.91, "ωB97M-V": -2.24}, "agreement": "The slab's 4 methods with dispersion agree on the sign, and span 0.33 eV, or 14% of r²SCAN+rVV10's value. RPBE, without dispersion, has the same sign as r²SCAN+rVV10."}, {"quantity": "reaction energy, with further reactions", "definition": "The energy of the products apart less that of the reactants apart. It's negative where the step releases energy. The surface after was relaxed from this path's end, and may not be in its lowest form. It isn't that of the equation as written, since other bonds have changed too (in the surface after the step, Al192–C195 parted).", "eV": {"r²SCAN+rVV10": 0.17, "HSE06-D3(BJ)": 0.15, "rev-vdW-DF2": 0.1, "RPBE": 0.2, "ωB97M-V": 0.13}, "agreement": "The slab's 4 methods with dispersion agree on the sign, and span 0.07 eV, or 41% of r²SCAN+rVV10's value. RPBE, without dispersion, has the same sign as r²SCAN+rVV10."}, {"quantity": "reaction energy before anything leaves, with further reactions", "definition": "The energy of the path's end less that of the reactants apart. It isn't that of the equation as written, since other bonds have changed too (in the path's end, Al192–C195 parted).", "eV": {"r²SCAN+rVV10": -1.78, "HSE06-D3(BJ)": -1.69, "rev-vdW-DF2": -1.45, "RPBE": -0.41, "ωB97M-V": -1.69}, "agreement": "The slab's 4 methods with dispersion agree on the sign, and span 0.33 eV, or 19% of r²SCAN+rVV10's value. RPBE, without dispersion, has the same sign as r²SCAN+rVV10."}, {"quantity": "desorption energy of what leaves, with further reactions", "definition": "The energy of the products apart less that of the path's end. It includes the surface's relaxation afterwards, and no barrier to it was searched for. It isn't that of the equation as written, since other bonds have changed too (in the surface after the step, Al192–C195 parted; in the path's end, Al192–C195 parted).", "eV": {"r²SCAN+rVV10": 1.96, "HSE06-D3(BJ)": 1.84, "rev-vdW-DF2": 1.55, "RPBE": 0.61, "ωB97M-V": 1.82}, "agreement": "The slab's 4 methods with dispersion agree on the sign, and span 0.41 eV, or 21% of r²SCAN+rVV10's value. RPBE, without dispersion, has the same sign as r²SCAN+rVV10."}], "notes": ["Where two minima follow each other on the path, the saddle between them wasn't located. They can differ in conformation or in bonding.", "Al203–C209 parted between intermediate 1 and the path's end, along a rough scan that rose by 0.01 eV at most and stayed below the highest saddle.", "The bond Al203–F183 is already made at the path's start, so the reagent is chemically bound there, and any barrier to that bond's forming is unknown.", "No rate is given, since the barrier or the vibrations that were calculated don't support one."], "states": {"about": "All of these are r²SCAN+rVV10's, unless a key names another method. An atom's number is its place in the cell, and a bonded neighbour is any atom within about 1.3 times the sum of the covalent radii, which at a saddle can be a mere contact. Energies count from the surface before the step, with any arriving gas far away. An imaginary wavenumber is from DFT's curvature along a direction that the optimiser's model gave, so its size is a lower limit. Stiff vibrations are the harmonic ones above 1300 cm⁻¹, of the atoms around the reacting bonds alone. A slab's gap and edges are those of the whole thin slab at its k-points, surface states and underside included, so they aren't the material's own. Where a molecule has no bound empty level, its LUMO is a state of its box. The dipole is the whole cell's, and is positive where its positive end is on top.", "in_order": [{"state": "the surface before the step", "is": "a minimum", "bonded_neighbours_Å": {"F183": "Al45 1.67", "Al192": "F193 1.81, F181 1.86, C195 1.93, C199 1.94"}, "bader_charges_e": {"F183": -0.87, "Al192": 2.46}, "gap_eV": {"r²SCAN+rVV10": 4.15, "HSE06-D3(BJ)": 5.04}, "band_edges_from_the_vacuum_eV": {"r²SCAN+rVV10": {"highest_filled": -7.19, "lowest_empty": -3.04}, "HSE06-D3(BJ)": {"highest_filled": -7.83, "lowest_empty": -2.79}}, "dipole_e_Å": 0.41}, {"state": "the arriving gas", "is": "a molecule of AlC₂H₆Cl", "lengths_Å": {"Al203–C209": 1.94}, "stiff_vibrations_per_cm": [1443, 1444, 3019, 3086, 3107], "bonded_neighbours_Å": {"Al203": "C209 1.94, C205 1.94, Cl204 2.11", "C209": "H210 1.09, H211 1.09, H212 1.09, Al203 1.94"}, "bader_charges_e": {"Al203": 2.36, "C209": -0.77}, "homo_lumo_gap_eV": {"r²SCAN+rVV10": 5.82, "HSE06-D3(BJ)": 6.49}}, {"state": "the adsorbed complex", "is": "a minimum off the path, the lowest that was found with the gas whole, which may lie at another site", "energy_eV": -2.29, "lengths_Å": {"Al203–C209": 1.94, "Al203–F194": 1.82, "Cl204–Al29": 2.31}, "stiff_vibrations_per_cm": [1440, 1452, 3011, 3076, 3096], "bonded_neighbours_Å": {"Al29": "F117 1.78, F137 1.78, F98 1.80, F79 1.82, F80 1.83, Cl204 2.31", "F194": "Al48 1.76, Al203 1.82", "Al203": "F194 1.82, C205 1.94, C209 1.94, Cl204 2.29", "Cl204": "Al203 2.29, Al29 2.31", "C209": "H210 1.09, H212 1.09, H211 1.09, Al203 1.94"}, "bader_charges_e": {"Al29": 2.64, "F194": -0.91, "Al203": 2.43, "Cl204": -0.83, "C209": -0.76, "sum over the atoms from the gas": 0.09}, "gap_eV": {"r²SCAN+rVV10": 4.26, "HSE06-D3(BJ)": 5.15}, "dipole_e_Å": 0.71, "other_bonds_since_the_reactants": "Al29–Cl204 and F194–Al203 formed"}, {"state": "the path's start", "is": "a minimum", "energy_eV": -2.2, "lengths_Å": {"C209–Al192": 5.34, "Al203–F183": 1.83, "Al203–C209": 1.93}, "other_bonds_since_the_reactants": "Al44–Cl204 formed"}, {"state": "the saddle", "is": "a saddle", "energy_eV": -0.58, "lengths_Å": {"C209–Al192": 2.11, "Al203–F183": 1.89, "Al203–C209": 2.12}, "angles_deg": {"Al203–C209–Al192": 81, "C209–Al203–F183": 139}, "imaginary_wavenumber_per_cm": 78, "stiff_vibrations_per_cm": [1301, 1438, 1446, 2970, 3026, 3117], "bonded_neighbours_Å": {"F183": "Al45 1.78, Al203 1.89", "Al192": "F193 1.79, C199 1.93, C195 1.99, C209 2.11", "Al203": "F183 1.89, C205 2.05, C209 2.12, C195 2.47, Cl204 2.11", "C209": "H210 1.09, H211 1.10, H212 1.10, Al192 2.11, Al203 2.12"}, "bader_charges_e": {"F183": -0.91, "Al192": 2.46, "Al203": 2.48, "C209": -1.0}, "gap_eV": {"r²SCAN+rVV10": 4.87, "HSE06-D3(BJ)": 5.71}, "dipole_e_Å": 0.8, "other_bonds_since_the_reactants": "Al16–C205 and C195–Al203 formed, and F181–Al192 parted"}, {"state": "intermediate 1", "is": "a minimum", "energy_eV": -0.61, "lengths_Å": {"C209–Al192": 2.0, "Al203–F183": 1.95, "Al203–C209": 2.39}, "other_bonds_since_the_reactants": "Al16–C205 and C195–Al203 formed, and F181–Al192 parted"}, {"state": "the path's end", "is": "a minimum", "energy_eV": -1.78, "lengths_Å": {"C209–Al192": 1.93, "Al203–F183": 1.82, "Al203–C209": 5.1}, "stiff_vibrations_per_cm": [1451, 1455, 3008, 3078, 3097], "bonded_neighbours_Å": {"F183": "Al45 1.79, Al203 1.82", "Al192": "F193 1.82, F194 1.85, C209 1.93, C199 1.94", "Al203": "F183 1.82, C195 1.92, C205 2.15, H208 1.99, Cl204 2.11", "C209": "H211 1.09, H210 1.09, H212 1.10, Al192 1.93"}, "bader_charges_e": {"F183": -0.91, "Al192": 2.46, "Al203": 2.45, "C209": -0.78}, "gap_eV": {"r²SCAN+rVV10": 4.39, "HSE06-D3(BJ)": 5.29}, "dipole_e_Å": 0.77, "other_bonds_since_the_reactants": "Al16–C205, Al192–F194, C195–Al203 and Al203–H208 formed, and F181–Al192 and Al192–C195 parted"}, {"state": "the surface after the step", "is": "a minimum", "lengths_Å": {"C209–Al192": 1.93}, "stiff_vibrations_per_cm": [1450, 1453, 3008, 3085, 3086], "bonded_neighbours_Å": {"Al192": "F193 1.81, F194 1.86, C209 1.93, C199 1.94", "C209": "H211 1.09, H212 1.09, H210 1.09, Al192 1.93"}, "bader_charges_e": {"Al192": 2.46, "C209": -0.77}, "gap_eV": {"r²SCAN+rVV10": 4.24, "HSE06-D3(BJ)": 5.13}, "band_edges_from_the_vacuum_eV": {"r²SCAN+rVV10": {"highest_filled": -7.11, "lowest_empty": -2.87}, "HSE06-D3(BJ)": {"highest_filled": -7.75, "lowest_empty": -2.61}}, "dipole_e_Å": 0.6, "other_bonds_since_the_reactants": "Al45–C195 and Al192–F194 formed, and F181–Al192 and Al192–C195 parted"}, {"state": "the leaving gas", "is": "a molecule of AlCH₃ClF", "lengths_Å": {"Al203–F183": 1.64}, "bonded_neighbours_Å": {"F183": "Al203 1.64", "Al203": "F183 1.64, C205 1.92, Cl204 2.09"}, "bader_charges_e": {"F183": -0.89, "Al203": 2.44}, "homo_lumo_gap_eV": {"r²SCAN+rVV10": 6.88, "HSE06-D3(BJ)": 7.41}}]}, "structures": {"about": "Positions in Å of the reacting groups and the atoms that hold them, with the vacuum along +z. The minima and saddles are r²SCAN+rVV10's. The slab is periodic in its plane, so two bonded atoms may be printed a cell apart.", "the path's start": "Al16 -2.97 3.89 14.56; Al44 0.67 7.32 14.77; Al45 0.58 3.82 14.84; F181 3.52 0.69 16.48; F183 0.46 4.12 16.58; Al192 2.27 0.00 17.67; F193 0.99 0.04 16.39; F194 -0.03 -2.63 16.43; C195 1.85 1.44 18.87; C199 2.85 -1.81 18.06; Al203 0.04 5.19 18.00; Cl204 1.01 7.05 17.04; C205 -1.90 5.11 18.02; H206 -2.24 4.14 17.62; H207 -2.27 5.13 19.05; H208 -2.41 5.91 17.50; C209 1.20 4.89 19.52; H210 0.89 4.03 20.12; H211 1.19 5.77 20.17; H212 2.25 4.73 19.23", "the saddle": "Al16 -2.90 3.84 14.74; Al44 0.64 7.38 14.53; Al45 0.58 3.87 14.79; F181 3.58 0.79 16.48; F183 0.34 4.10 16.53; Al192 1.01 0.89 18.12; F193 0.81 0.27 16.45; F194 0.00 -2.65 16.51; C195 1.91 2.66 18.30; C199 1.79 -0.52 19.16; Al203 -0.48 3.19 17.98; Cl204 -0.49 4.49 19.64; C205 -2.19 3.47 16.87; H206 -1.83 2.75 16.15; H207 -3.11 3.18 17.36; H208 -2.04 4.54 16.72; C209 -1.03 1.22 18.54; H210 -1.70 0.79 17.79; H211 -1.66 1.81 19.22; H212 -0.74 0.40 19.22", "the path's end": "Al16 -2.91 3.83 14.80; Al44 0.64 7.36 14.54; Al45 0.59 3.83 14.80; F181 3.61 0.86 16.47; F183 0.41 4.16 16.54; Al192 0.65 -1.35 17.69; F193 0.81 -0.06 16.41; F194 0.07 -2.60 16.46; C195 -0.04 2.62 19.14; C199 2.42 -1.91 18.23; Al203 -0.63 4.07 18.03; Cl204 -0.65 6.09 18.65; C205 -2.34 3.67 16.78; H206 -1.67 2.83 16.65; H207 -3.16 3.48 17.47; H208 -2.01 4.71 16.74; C209 -0.93 -0.97 18.75; H210 -1.69 -0.41 18.20; H211 -0.70 -0.41 19.66; H212 -1.40 -1.91 19.07"}, "notes_on_the_results": {"doubts": ["By the path's end, Al192–C195 parted too. The equation doesn't show that, and the energies include it.", "By the surface after the step, Al45–C195 formed too. The equation doesn't show that, and the energies include it."]}, "run_times": ["search for low forms with the learned potential PET-MAD and D3(BJ), 3 runs (199 to 205 atoms): 2,636 to 4,054 s each on 16 vCPUs (AMD EPYC, Intel Xeon).", "r²SCAN+rVV10 relaxation, with the learned potential PET-MAD choosing the steps, 13 runs (196 to 212 atoms): 115 to 431 s each on 16 vCPUs (AMD EPYC, Intel Xeon).", "r²SCAN+rVV10 single point, with a search for lower electronic states, 17 runs (196 to 212 atoms): 101 to 761 s each on 16 vCPUs (AMD EPYC, Intel Xeon, Intel Xeon 6975P-C).", "search for a molecule's low forms with the learned potential OrbMol-v2, 2 runs (7 to 10 atoms): 16 to 21 s each on 8 vCPUs (AMD EPYC).", "search for the step's paths with the learned potential PET-MAD and D3(BJ) (212 atoms): 15,458 s on 16 vCPUs (AMD EPYC).", "r²SCAN+rVV10 relaxation of a molecule in the DFT code, with the learned potential PET-MAD choosing the steps, 3 runs (7 to 10 atoms): 19 to 35 s each on 8 vCPUs (AMD EPYC).", "r²SCAN+rVV10 single point of a molecule in the DFT code, with a search for lower electronic states, 5 runs (7 to 10 atoms): 25 to 54 s each on 8 vCPUs (AMD EPYC).", "r²SCAN+rVV10 search for saddles and their ends in the DFT code, with the learned potential PET-MAD choosing the steps (212 atoms): 4,214 s on 16 vCPUs (Intel Xeon).", "rev-vdW-DF2 single point of a molecule in the DFT code, with a search for lower electronic states, 4 runs (7 to 10 atoms): 18 to 37 s each on 8 vCPUs (AMD EPYC).", "RPBE single point of a molecule in the DFT code, with a search for lower electronic states, 4 runs (7 to 10 atoms): 11 to 24 s each on 8 vCPUs (AMD EPYC).", "HSE06-D3(BJ) single point of a molecule in the DFT code, with a search for lower electronic states, 4 runs (7 to 10 atoms): 32 to 42 s each on 8 vCPUs (AMD EPYC).", "ωB97M-V single point of a molecule in the DFT code, with a search for lower electronic states, 2 runs (7 to 10 atoms): 50 to 90 s each on 8 vCPUs (AMD EPYC).", "rev-vdW-DF2 single point, with a search for lower electronic states, 4 runs (196 to 205 atoms): 75 to 304 s each on 16 vCPUs (AMD EPYC, Intel Xeon).", "RPBE single point, with a search for lower electronic states, 4 runs (196 to 205 atoms): 87 to 97 s each on 16 vCPUs (AMD EPYC, Intel Xeon).", "HSE06-D3(BJ) single point, with a search for lower electronic states (202 atoms): 20 s on one H100.", "ωB97M-V single point, with a search for lower electronic states (202 atoms): 45 s on one H100.", "rev-vdW-DF2 single points on 4 structures in the DFT code, with a search for lower electronic states (212 atoms): 649 s on 16 vCPUs (Intel Xeon).", "RPBE single points on 4 structures in the DFT code, with a search for lower electronic states (212 atoms): 362 s on 16 vCPUs (AMD EPYC).", "HSE06-D3(BJ) single points on 4 structures in the DFT code, with a search for lower electronic states (212 atoms): 79 s on one H100.", "ωB97M-V single points on 4 structures in the DFT code, with a search for lower electronic states (212 atoms): 191 s on one H100.", "r²SCAN+rVV10 force constants by finite differences in the DFT code, 5 runs (202 to 212 atoms): 968 to 2,528 s each on 16 vCPUs (AMD EPYC, Intel Xeon).", "r²SCAN+rVV10 force constants by finite differences in the DFT code, 2 runs (7 to 10 atoms): 133 to 736 s each on 8 vCPUs (AMD EPYC, Intel Xeon).", "HSE06-D3(BJ) single point, with a search for lower electronic states, 3 runs (196 to 205 atoms): 17 to 22 s each on one H200.", "ωB97M-V single point, with a search for lower electronic states, 3 runs (196 to 205 atoms): 52 to 55 s each on one H200.", "r²SCAN+rVV10 relaxation of a molecule in the DFT code, with the learned potential OrbMol-v2 choosing the steps, 2 runs (7 to 10 atoms): 19 to 20 s each on 16 vCPUs (AMD EPYC).", "a run of the DFT code that needed more memory, 2 runs (7 to 10 atoms): 33 to 47 s each on 8 vCPUs (AMD EPYC).", "ωB97M-V single point of a molecule in the DFT code, with a search for lower electronic states, 2 runs (7 to 10 atoms): 16 to 17 s each on one H200."]}